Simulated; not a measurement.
{"formula": "MgCd4S5", "space_group": "R3m", "property": "point defect", "of": {"defect": "Li on Mg's site"}, "method": {"name": "HSE06 supercell at one k-point, with the atoms held where r²SCAN+rVV10 left them after a search in PBEsol, and corrected for its size", "program": "VASP 6.6.1, with our DFT code for the band gap and the permittivities, and pydefect 0.10.1 for the correction", "known_error": "Only two deep acceptors' levels were checked, which were 0.06 and 0.13 eV deeper than measured; it binds localised holes less deeply than our study in r²SCAN, by up to 2 eV in the widest gaps."}, "notes": ["Charges from +1 to −1 were calculated, in a supercell of 70 atoms whose images lie 10.9 Å apart. There, at one mean-value k-point, away from Γ, VASP relaxed eight defect structures with PBEsol, and then, with r²SCAN+rVV10, the best at each charge that the defect held. A relaxation stops, often at its first step in the second functional, once it is predicted to gain under 4 meV more in the first or 8 meV in the second, and that gain is counted. One that runs out of steps may have up to 50 meV left. The size correction (after Kumagai and Oba) uses a static permittivity of 8.2 to 8.3 by axis.", "This Li has no valence electron left to give once the defect's charge is −1, so at +1 the further holes are on the host's atoms, some of which may have formed a new bond. Only the nearest neighbours are listed, so longer bonds may be left out.", "The remaining notes are on the crystal's structure and ground state.", "The gap in r²SCAN+rVV10 is typically 20 to 30% too narrow, by our tests."], "caution": "Some of these results are doubtful; see the notes after them.", "values": {"host_band_gap_eV": 2.39, "stable_charges": [1, -1], "further_charges_may_be_stable": true, "transition_levels": [{"charges": "+1/-1", "above_valence_band_eV": 0.45, "below_conduction_band_eV": 1.94}]}, "structure": {"cell": {"a": 4.108, "c": 50.325}, "sites": [["Mg", "3a", 0, 0, 0], ["Cd", "3a", 0, 0, 0.2], ["Cd", "3a", 0, 0, 0.398], ["Cd", "3a", 0, 0, 0.6008], ["Cd", "3a", 0, 0, 0.7991], ["S", "3a", 0, 0, 0.1497], ["S", "3a", 0, 0, 0.3476], ["S", "3a", 0, 0, 0.5506], ["S", "3a", 0, 0, 0.7488], ["S", "3a", 0, 0, 0.9515]], "relaxed_in": "r²SCAN+rVV10", "starting_structure": "a calculated one from the Alexandria database"}, "ground_state": {"method": "r²SCAN+rVV10", "program": "our DFT code", "energy_above_hull_meV_per_atom": 16, "magnetic_order": "none"}, "notes_on_the_results": {"notes": ["VASP then ran HSE06 on three of the defect's structures and on the perfect cell, with the atoms held. Those are the states that were stable in r²SCAN or might become so, and the hybrid hasn't tested any other charge. The valence-band top is the perfect cell's highest level, moved by r²SCAN's step from its k-point to the true top, and the gap of 2.4 eV is HSE06's by our DFT code.", "As the Fermi level rises through the gap, the defect's charge goes from +1 to −1. (+1/−1) lies 0.45 eV above the valence-band top and 1.94 eV below the conduction-band bottom. It takes more than one electron at once (negative U), and there the charge 0 lies 0.26 eV higher by a hydrogen-like estimate.", "Counting from the valence-band top, the study from r²SCAN+rVV10's energies, in the same gap, has (+1/0) unsettled at 0.23 eV; (0/−1) at 0.33 eV. That study's energy at a charge of 0 isn't plain r²SCAN's, whose self-interaction tends to spread a carrier. The trapped hole's energy is taken from its orbital, as calculated in the same structure without that carrier.", "At a charge of −1, it has 4 S at 2.42 to 2.48 Å, where Mg had 4 S at 2.44 to 2.48 Å. At a charge of +1, it has 4 S at 2.36 to 2.50 Å, where Mg had 4 S at 2.44 to 2.48 Å, and lies 0.5 Å off the site, and 2 S atoms have moved 0.8 to 1.1 Å off their sites.", "With self-interaction taken out, the study in r²SCAN traps a hole 0.33 eV from the valence-band top, at a charge of 0. Methods can differ by half an eV or more on such a carrier, even on one structure.", "A charge of 0 came out stable in r²SCAN, and here its energy is only an estimate, so the level that skips it may be false."]}, "run_times": {"this_property": ["Our DFT code, r²SCAN single point, 2 runs (10 atoms): 7 s (49 k-points) and 14 s (196 k-points) on 4 vCPUs (AMD EPYC).", "Our DFT code, r²SCAN single point with band energies, 3 runs (10 atoms): from 8 s (49 k-points, bands at 3 k-points) to 14 s (49 k-points, bands at 28 k-points) on 4 vCPUs (AMD EPYC), summing to 35 s.", "Our DFT code, HSE06 single point (10 atoms, 49 k-points): 30 s on 16 vCPUs (AMD EPYC).", "Our DFT code, r²SCAN DFPT Γ-point phonons, permittivity and Born charges with their ground state (10 atoms, 100 k-points, further k-points of its own for the field's response): 67 s on 16 vCPUs (AMD EPYC).", "pydefect, finite-size charge corrections, 16 runs: 2 to 5 s each on 4 vCPUs, summing to 45 s.", "Its runs, timed or not, include those on the perfect crystal, and the semilocal search for the defect's structures."]}}